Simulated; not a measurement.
{"formula": "FeB", "space_group": "Pnma", "property": "Raman spectrum", "method": {"name": "harmonic modes at Γ, from force constants by displacements in r²SCAN", "program": "The DFT code, with our own scripts for the modes and their symmetries", "known_error": "In our tests on 8 metals, half of 23 measured Raman lines were met within 2.1%, but three were 13 to 15% off."}, "notes": ["Only a few kinds of bond are examined in naming a mode's motion, so it may also stretch others.", "The lines' areas aren't calculated.", "The magnetic order has less symmetry than the atoms, and the modes are averaged over its domains, so any splitting that it causes is left out.", "Scattering by magnons is left out.", "The k-points can move a metal's low modes far: in our tests a denser mesh raised one by half in one metal, and made a large imaginary one real in another.", "The remaining notes are on the crystal's structure and ground state.", "A real form can lie above another if it is made at high pressure or temperature. DFT can also misrank two forms, as r²SCAN puts rutile above anatase, and hcp Co above bcc.", "r²SCAN puts the magnetic metals Cr, Fe and Co too low in energy beside many of their compounds, so one that has been made can seem unstable, most of all where that element is among its competing phases.", "r²SCAN can give a metal moments that are too large, or that the real one lacks, and can choose the wrong order."], "caution": "Some of these results are doubtful; see the notes after them.", "values": {"lines_allowed_by_symmetry": 12, "strongest_line_cm-1": null, "strongest_line_percent_of_area": null, "strongest_line_efficiency_1e-9_per_cm_per_sr": null, "total_efficiency_1e-9_per_cm_per_sr": null, "lines": [{"frequency_cm-1": 215, "symmetry": "B3g", "kinetic_energy_and_motion": "Fe 100%"}, {"frequency_cm-1": 222, "symmetry": "Ag", "kinetic_energy_and_motion": "Fe 99%"}, {"frequency_cm-1": 266, "symmetry": "B1g", "kinetic_energy_and_motion": "Fe 99%"}, {"frequency_cm-1": 269, "symmetry": "Ag", "kinetic_energy_and_motion": "Fe 100%"}, {"frequency_cm-1": 283, "symmetry": "B2g", "kinetic_energy_and_motion": "Fe 100%"}, {"frequency_cm-1": 315, "symmetry": "B2g", "kinetic_energy_and_motion": "Fe 98%"}, {"frequency_cm-1": 547, "symmetry": "Ag", "kinetic_energy_and_motion": "B 99%"}, {"frequency_cm-1": 598, "symmetry": "B2g", "kinetic_energy_and_motion": "B 100%"}, {"frequency_cm-1": 645, "symmetry": "Ag", "kinetic_energy_and_motion": "B 100%; stretches B–B"}, {"frequency_cm-1": 646, "symmetry": "B2g", "kinetic_energy_and_motion": "B 98%; stretches B–B"}, {"frequency_cm-1": 786, "symmetry": "B1g", "kinetic_energy_and_motion": "B 99%; stretches B–B"}, {"frequency_cm-1": 799, "symmetry": "B3g", "kinetic_energy_and_motion": "B 100%; stretches B–B"}], "optical_modes_by_where_symmetry_allows_them": {"Raman": "4Ag + 2B1g + 4B2g + 2B3g", "infrared": "3B1u + B2u + 3B3u", "neither Raman nor infrared": "2Au"}}, "structure": {"cell": {"a": 5.488, "b": 2.926, "c": 4.05}, "sites": [["Fe", "4c", 0.1806, 0.25, 0.1207], ["B", "4c", 0.0357, 0.25, 0.6155]], "relaxed_in": "r²SCAN", "starting_structure": "a measured one from the Crystallography Open Database"}, "ground_state": {"method": "r²SCAN", "program": "dft", "energy_above_hull_meV_per_atom": 20, "magnetic_order": "antiferromagnetic"}, "notes_on_the_results": {"notes": ["In r²SCAN the crystal has no gap, so any laser would be in resonance.", "A separate calculation of its harmonic spectrum, by frozen waves, found no imaginary mode at its own wavevectors.", "The remaining notes are on the crystal's structure and ground state.", "The crystal lies 20 meV per atom above another structure of this formula, one from the Materials Project in space group Cmcm.", "In its magnetic order, a distortion strains the crystal by up to 0.3% and shifts atoms by up to 0.04 Å, which is averaged out in the structure that is given."]}, "run_times": {"this_property": ["r²SCAN finite-difference Γ-point phonons with their ground state (16 atoms, 648 k-points, spin-polarised): 45 min on 16 vCPUs (AMD EPYC)."]}}